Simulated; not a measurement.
{"formula": "SnNSe", "space_group": "P2_1/c", "property": "large polarons", "method": {"name": "r²SCAN+rVV10, by Fröhlich's model and Feynman's solution of it, from the band masses, the Born charges and the vibrations at Γ, with the response to a field in r²SCAN", "program": "dft", "known_error": "In our tests on six simple semiconductors and halides, the electrons' coupling lay within 20% of the value that follows from measurements in five (listed by Devreese, arXiv:cond-mat/0004497) and was half of it in CuCl (whose measured phonon we took from memory), and holes, edges of d or f bands and compounds of Pb, Bi or Po weren't tested."}, "notes": ["The values leave out spin–orbit coupling.", "The remaining notes are on the crystal's structure and ground state.", "The gap in r²SCAN+rVV10 is typically 20 to 30% too narrow, by our tests."], "caution": "Some of these results are doubtful; see the notes after them.", "structure": {"cell": {"a": 9.524, "b": 4.226, "c": 8.498, "beta": 76.77}, "sites": [["Sn", "4e", 0.1586, 0.2511, 0.3359], ["N", "4e", 0.5112, 0.0767, 0.9466], ["Se", "4e", 0.1302, 0.7504, 0.5918]], "relaxed_in": "r²SCAN+rVV10", "starting_structure": "a calculated one from the Alexandria database"}, "values": {"electron_frohlich_coupling": null, "electron_polaron_binding_meV": null, "electron_polaron_mass_m_e": null, "hole_frohlich_coupling": null, "hole_polaron_binding_meV": null, "hole_polaron_mass_m_e": null, "mean_longitudinal_polar_phonon_meV": null}, "ground_state": {"method": "r²SCAN+rVV10", "program": "dft", "energy_above_hull_meV_per_atom": 73, "magnetic_order": "none"}, "notes_on_the_results": {"notes": ["A vibration at Γ is imaginary, at 46i cm⁻¹, so the crystal would distort. That vibration's kinetic energy is 62% Se and 37% Sn. The model can't be solved with that vibration. ε∞, which doesn't depend on the vibrations, is 10.83.", "The remaining notes are on the crystal's structure and ground state.", "The crystal's relaxation moved far from the starting structure."]}, "run_times": {"this_property": ["r²SCAN+rVV10 finite-difference Γ-point phonons with their ground state (12 atoms, 72 k-points): 3.9 min on 16 vCPUs (Intel Xeon).", "r²SCAN DFPT permittivity and Born charges with their ground state (12 atoms, 72 k-points, 432-point k-mesh for the density and further k-points of its own for the field's response): 2.5 min on 16 vCPUs (AMD EPYC).", "r²SCAN+rVV10 single point with band energies, 4 runs (12 atoms, 30 k-points): from 13 s (bands at 37 k-points) to 30 s (bands at 196 k-points) on 16 vCPUs (Intel Xeon), summing to 85 s.", "r²SCAN+rVV10 single point with band energies, 4 runs (12 atoms, 30 k-points): from 12 s (bands at 3 k-points) to 18 s (bands at 12 k-points) on 4 vCPUs (Intel Xeon), summing to 60 s.", "Together these used 2.2 vCPU-hours."]}}